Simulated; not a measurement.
{"formula": "Hf3Co4P4", "space_group": "Immm", "property": "plasma frequency and Fermi velocity", "method": {"name": "r²SCAN", "program": "The DFT code and BoltzTraP2 26.3.1", "known_error": "In our tests on 28 metals, its plasma frequencies missed the measured ones by 13% in the median and were mostly too high, most of all in the magnets Fe and FeSn, at 1.7 and 2.6 times the measured."}, "notes": ["BoltzTraP2 interpolated the bands from 6000 irreducible k-points. The sums over the Fermi surface are at 300 K, without spin–orbit coupling. The plasma frequency is Drude's, unscreened. All electrons are taken to have one mean free path λ, which isn't calculated. Correlations that make electrons heavier are left out.", "These are the figures of the magnetic order that is given, and can change much with that order.", "The remaining notes are on the crystal's structure and ground state.", "r²SCAN puts the magnetic metals Cr, Fe and Co too low in energy beside many of their compounds, so one that has been made can seem unstable, most of all where that element is among its competing phases."], "caution": "The crystal's structure or ground state is in some doubt; see the notes after the results.", "structure": {"cell": {"a": 3.691, "b": 6.385, "c": 12.139}, "sites": [["Hf", "2a", 0, 0, 0], ["Hf", "4j", 0.5, 0, 0.376], ["Co", "8l", 0, 0.2999, 0.3242], ["P", "4h", 0, 0.207, 0.5], ["P", "4i", 0, 0, 0.2163]], "relaxed_in": "r²SCAN", "starting_structure": "a calculated one from the Alexandria database"}, "values": {"plasma_frequency_eV": 1.76, "rms_fermi_velocity_1e5_m_per_s": 2.62, "resistivity_times_mean_free_path_1e-16_ohm_m2": 46.5, "lowest_plasma_frequency_eV": 1.23, "highest_plasma_frequency_eV": 2.13, "resistivity_times_mean_free_path_along_best_axis_1e-16_ohm_m2": 32.7, "resistivity_times_mean_free_path_along_worst_axis_1e-16_ohm_m2": 86.7}, "ground_state": {"method": "r²SCAN", "program": "dft", "energy_above_hull_meV_per_atom": 71, "magnetic_order": "antiferromagnetic"}, "notes_on_the_results": {"notes": ["The plasma frequency is 2.13 eV along a, 1.81 along b and 1.23 along c, with a root mean square of 1.76. On their own k-mesh, these sums have 0.22 states per eV and atom at the Fermi level.", "The resistivity times λ is 32.7 × 10⁻¹⁶ Ω m² along a, 44.7 along b and 86.7 along c, with a harmonic mean of 46.5.", "The remaining notes are on the crystal's structure and ground state.", "DFT often gives a metal weak moments that the real one lacks, so this one's may not be real."]}, "run_times": {"this_property": ["r²SCAN single point with band energies, 30 runs (22 atoms, 324 k-points, spin-polarised): from 66 s (bands at 60 k-points) to 3.1 min (bands at 320 k-points) on 16 vCPUs (AMD EPYC), summing to 65 min.", "BoltzTraP2, band interpolation and Boltzmann transport, 5 runs (22 atoms, 20 bands): from 4 s (60 irreducible k-points) to 29 s (2,244 irreducible k-points) on 4 vCPUs (Intel Xeon), summing to 50 s.", "BoltzTraP2, band interpolation and Boltzmann transport (22 atoms, 20 bands, 6,000 irreducible k-points): 3.3 min on 32 vCPUs (AMD EPYC).", "Together these used 19 vCPU-hours."]}}